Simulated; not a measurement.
{"formula": "Ca3Ir4Ga4", "space_group": "I-43m", "property": "electric field gradients and quadrupole couplings", "method": {"name": "r²SCAN", "program": "dft", "known_error": "These runs use's own PAW data, which differ from the ground state's."}, "notes": ["The gradients are for atoms at rest. Vzz is the tensor's principal value of largest size. A coupling is the size of eQVzz/h, for the isotope's tabulated quadrupole moment Q (Stone, IAEA, INDC(NDS)-0833, 2021).", "Spin–orbit coupling is left out, which can move the gradients at and beside Ir. In our tests it moved some heavy elements' by next to nothing, and Bi's in Bi₂Se₃ by over half."], "caution": "Some of these results are doubtful; see the notes after them.", "structure": {"cell": {"a": 7.618}, "sites": [["Ca", "6b", 0, 0.5, 0.5], ["Ir", "8c", 0.1291, 0.1291, 0.1291], ["Ga", "8c", 0.3088, 0.3088, 0.3088]], "relaxed_in": "r²SCAN", "starting_structure": "a calculated one, made by putting other elements into a structure from the Materials Project or the Crystallography Open Database and relaxing it with the learned potential PET-OMat"}, "values": {"sites": {"Ca": {"Vzz_1e21_V_per_m2": -5.39, "asymmetry": 0.0, "isotope": "43Ca", "quadrupole_coupling_size_MHz": 5.32, "highest_NQR_line_MHz": 1.14}, "Ir": {"Vzz_1e21_V_per_m2": -16.7, "asymmetry": 0.0, "Vzz_axis": "along ⟨111⟩ (towards a neighbouring Ga)", "isotope": "191Ir", "quadrupole_coupling_size_MHz": 330, "highest_NQR_line_MHz": 165}, "Ga": {"Vzz_1e21_V_per_m2": -11.5, "asymmetry": 0.0, "isotope": "69Ga", "quadrupole_coupling_size_MHz": 47.5, "highest_NQR_line_MHz": 23.7}}}, "ground_state": {"method": "r²SCAN", "program": "dft", "energy_above_hull_meV_per_atom": 3, "magnetic_order": "none"}, "notes_on_the_results": {"notes": ["Among the atoms of Ir, Vzz lies along 4 different directions.", "By Löwdin's projections in the DFT code, Ir's d orbitals hold 8.14 electrons, and dxy + dx²−y² − (dxz + dyz)/2 − dz² is +0.12, with z along the axis of Vzz. These counts move charge from anions to cations, so they compare only between sites with like neighbours, and to about 0.03 electron. A positive imbalance makes Vzz more positive, but uneven p orbitals, which aren't counted, often outweigh it.", "The gradient at Ir is less sure than the known error says.", "At Ca and Ga, a coarser mesh of k-points may change the gradient by up to a quarter, or by 0.04 × 10²¹ V/m² where it is small."]}, "run_times": {"this_property": ["r²SCAN single point with electric field gradients (11 atoms, 10×10×10 k-mesh): 67 s on 4 vCPUs (Intel Xeon).", "r²SCAN single point with electric field gradients on a coarser k-mesh as a check (11 atoms, 8×8×8 k-mesh): 12 s on 4 vCPUs (Intel Xeon).", "r²SCAN single point (11 atoms, 8×8×8 k-mesh): 28 s on 4 vCPUs (AMD EPYC).", "Together these used 7.1 vCPU-minutes."]}}